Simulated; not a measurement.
{"formula": "Be2Ge2AsP3", "space_group": "C2", "property": "point defect", "of": {"defect": "Al on Be's site"}, "method": {"name": "r²SCAN supercell at one k-point, searched from several starting structures in PBEsol, corrected for its size, and set against HSE06's band edges", "program": "VASP 6.6.1, with our DFT code for the band edges and the permittivity, and pydefect 0.10.1 for the correction", "known_error": "Twenty donors' levels were 0.15 eV from measured ones on average, but the seven deeper than 0.1 eV were 0.4 off and the worst 1.4; formation energies were 0.5 eV off for Schottky and Frenkel pairs, nearly all in halides, and a like calculation of neutral oxygen vacancies was 0.8 eV off."}, "notes": ["Charges from +1 to −1 were calculated, in a supercell of 48 atoms whose images lie 9.8 Å apart. There, at one mean-value k-point, away from Γ, VASP relaxed ten defect structures with PBEsol, and then, with r²SCAN, the best at each charge that the defect held. A relaxation stops, often at its first step in the second functional, once it is predicted to gain under 4 meV more in the first or 8 meV in the second, and that gain is counted. One that runs out of steps may have up to 50 meV left. The size correction (after Kumagai and Oba) uses a static permittivity of 11.0 to 11.3 by axis.", "Only the nearest neighbours are listed, so longer bonds may be left out."], "caution": "Some of these results are doubtful; see the notes after them.", "structure": {"cell": {"a": 11.739, "b": 5.235, "c": 5.241, "beta": 116.47}, "sites": [["Be", "4c", 0.1283, 0, 0.87], ["Ge", "4c", 0.1265, 0.513, 0.3815], ["As", "2a", 0, 0.2265, 0], ["P", "2b", 0, 0.7838, 0.5], ["P", "4c", 0.2499, 0.2571, 0.7739]], "relaxed_in": "r²SCAN", "starting_structure": "a calculated one from the Open Quantum Materials Database"}, "values": {"host_band_gap_eV": 1.48, "stable_charges": [1, 0], "transition_levels": [{"charges": "+1/0", "above_valence_band_eV": 1.44, "below_conduction_band_eV": 0.04, "kind": "shallow donor"}], "formation_energy_with_fermi_level_at_valence_band_top_eV": {"+1": -0.18, "0": 1.25}, "formation_energy_with_fermi_level_in_mid_gap_eV": 0.56, "growth_for_these_energies": {"favours_the_defect": "most", "chemical_potentials_from_elements_at_0_K_eV": {"Al": -1.18, "Be": -0.73}, "in_equilibrium_with": ["solid BeGeAs₂ from the Materials Project", "solid BeGeP₂ from the Materials Project", "solid AlP from the Materials Project", "solid GeAs from the Materials Project"]}}, "ground_state": {"method": "r²SCAN", "program": "our DFT code", "energy_above_hull_meV_per_atom": 4, "magnetic_order": "none"}, "notes_on_the_results": {"notes": ["Aligned by the mean electrostatic potential, HSE06's valence-band top lies 0.26 eV below r²SCAN's, and its conduction-band bottom 0.17 eV above r²SCAN's, whose gap is 1.04 eV with the supercell's settings. Unless it is said below, a deep level stays put while those edges move, so its depth changes by that edge's shift.", "The level (+1/0) is shallow: no deeper state of its electron was found by a search that began in PBEsol, and a hydrogen-like model with a calculated band mass of 0.38 free-electron masses binds it by roughly 0.042 eV.", "At a charge of +1, it has 3 P at 2.33 Å and 1 As at 2.39 Å, where Be had 3 P at 2.18 Å and 1 As at 2.25 Å.", "These energies put the crystal 4 meV per atom above its competing phases of other formulas, which is within the functional's error, so it is taken as level with them, which narrows the chemical potentials' range or fixes them.", "At a charge of −1 the extra electrons spread widely from each of the search's usual starting structures that settled in PBEsol, whose conduction band lies too low. So four distorted starting structures were relaxed again at a k-point where that band lies 0.46 eV higher. None gave a settled structure with those electrons localised in the gap. A DX centre isn't ruled out.", "With the Fermi level less than 0.18 eV above the valence-band top its energy is below zero, so it would form until it had pushed the Fermi level back.", "The remaining notes are on the crystal's structure and ground state.", "At its size, the gap in r²SCAN is typically 20 to 40% too narrow, by our tests, and can be under half the real one."]}, "run_times": {"this_property": ["Our DFT code, r²SCAN single point, 2 runs (8 atoms): 6 s (72 k-points) and 11 s (245 k-points) on 4 vCPUs (AMD EPYC).", "Our DFT code, HSE06 single point with band energies (8 atoms, 5×5×5 k-mesh, bands at 3 k-points): 60 s on 16 vCPUs (AMD EPYC).", "Our DFT code, r²SCAN single point with band energies (8 atoms, 128 k-points, bands at 4 k-points): 6 s on 4 vCPUs (AMD EPYC 9R45).", "Our DFT code, r²SCAN DFPT Γ-point phonons, permittivity and Born charges with their ground state (8 atoms, 147 k-points, 9×9×9 k-mesh for the density and further k-points of its own for the field's response): 51 s on 16 vCPUs (AMD EPYC).", "pydefect, finite-size charge corrections, 9 runs: 2 to 4 s each on 4 vCPUs, summing to 26 s.", "Its runs, timed or not, include those on the perfect crystal, and any on an element, but not those behind its hull of competing phases."]}}